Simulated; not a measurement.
{"formula": "Nb3In", "space_group": "Cmcm", "property": "Bader charges", "method": {"name": "r²SCAN, with Bader's analysis of the density", "program": "our DFT code", "known_error": "In our tests on over 100 crystals, our DFT code's and VASP's mean charges of an element differed by 0.01 e in the median, and by about 0.3 e at most, in perchlorates, where our DFT code's match a calculation with all the electrons."}, "notes": ["Sites are numbered by element in the order of the structure's list, and are given only where an element's atoms differ by 0.05 e or more.", "A Bader charge is not an oxidation state: in a salt it's usually smaller, and in an alloy it also counts how the atoms share the space.", "Our own script averages the atoms' charges, and gives any maximum of the density on a bond between two like atoms of a non-metal or metalloid to those atoms.", "Electrons between the atoms, as in an electride, count as an atom's unless the density has a maximum there."], "structure": {"cell": {"a": 6.373, "b": 9.783, "c": 4.808}, "sites": [["Nb", "4c", 0, 0.1319, 0.25], ["Nb", "8g", 0.2459, 0.8937, 0.25], ["In", "4c", 0, 0.6488, 0.25]], "relaxed_in": "r²SCAN", "starting_structure": "a calculated one from the Alexandria database"}, "values": {"mean_charges_e": {"Nb": 0.25, "In": -0.75}, "charges_of_unlike_sites_e": {"Nb1": 0.13, "Nb2": 0.31}, "mean_basin_volumes_Å3": {"Nb": 17.9, "In": 21.2}}, "ground_state": {"method": "r²SCAN", "program": "our DFT code", "energy_above_hull_meV_per_atom": 11, "magnetic_order": "none"}, "notes_on_the_results": {"notes": ["The remaining notes are on the crystal's structure and ground state.", "The crystal lies 11 meV per atom above another structure of this formula, one from Alexandria in space group P4/mmm."]}, "run_times": {"this_property": ["Our DFT code, r²SCAN single point with Bader charges (8 atoms, 576 k-points): 68 s on 4 vCPUs (Intel Xeon)."]}}